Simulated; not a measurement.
{"formula": "W5N6", "space_group": "P6_3/mcm", "property": "vacancy", "of": {"defect": "N vacancy", "charge": 0}, "method": {"name": "r²SCAN supercell, relaxed in a fixed cell", "program": "dft", "known_error": "In 25 pure metals the vacancy's energy was 0.3 eV from the measured one on average and up to 1.1 eV off; no alloy or metallic compound was checked, and of magnetic compounds only two oxides, whose O vacancies were 0.3 and 0.9 eV too high."}, "notes": ["It is in a supercell of 88 atoms that repeats every 9.8 Å.", "In the compound the chemical potential of N is at most its element's, and wherever it is lower, the vacancy costs less by as much.", "The values leave out spin–orbit coupling."], "values": {"formation_energy_with_its_atom_put_in_its_element_eV": 3.09, "the_same_with_no_atom_moved_eV": 3.25, "element_as": "N₂ molecules", "change_of_net_moment_muB": 0.0}, "structure": {"cell": {"a": 4.876, "c": 11.231}, "sites": [["W", "2a", 0, 0, 0.25], ["W", "4c", "1/3", "2/3", 0.25], ["W", "4d", "1/3", "2/3", 0], ["N", "12k", 0.3331, 0, 0.1311]], "relaxed_in": "r²SCAN", "starting_structure": "a calculated one from the Open Quantum Materials Database"}, "ground_state": {"method": "r²SCAN", "program": "dft", "energy_above_hull_meV_per_atom": 10, "magnetic_order": "none"}, "notes_on_the_results": {"notes": ["Relaxing moves the nearest atoms: 5 W by under 0.01 Å on average.", "A learned potential (PET-OMat) gave DFT its first guess, and found no other low minimum by pushing the atoms around this vacancy."]}, "run_times": {"this_property": ["The learned potential PET-OMat, relaxations of a supercell with a vacancy (87 atoms, 1 defect position): 41 s on 16 vCPUs (AMD EPYC).", "r²SCAN relaxation in a fixed cell, 2 runs (3×3×3 k-mesh): 55 s (88 atoms, 4 steps) and 1.9 min (87 atoms, 5 steps) on 16 vCPUs.", "r²SCAN single point, 2 runs (87 atoms, 3×3×3 k-mesh, spin-polarised): 91 s to 2.4 min each on 16 vCPUs (AMD EPYC).", "r²SCAN single point, 2 runs (22 atoms): 5 s (108 k-points) and 31 s (720 k-points) on 4 vCPUs.", "r²SCAN single point, 2 runs (87 atoms): 4 s (3×3×3 k-mesh) and 8 s (180 k-points) on one H100 GPU.", "Together these used 2.0 vCPU-hours and 12 s of an H100.", "Its runs, timed or not, include those on the perfect crystal, but not any shared ones behind its element's energy."]}}